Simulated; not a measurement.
{"formula": "V2O5", "space_group": "C2/m", "property": "point defect", "of": {"defect": "interstitial Li"}, "method": {"name": "r²SCAN+rVV10 supercell at one k-point, searched from several starting structures in PBEsol, corrected for its size, and set against HSE06's band edges", "program": "VASP 6.6.1, with our DFT code for the band edges and the permittivity, and pydefect 0.10.1 for the correction", "known_error": "This sort of defect wasn't checked systematically, but donors' levels deeper than 0.1 eV were 0.4 eV from measured ones on average, and anion vacancies' 0.6 eV; formation energies were 0.5 eV off for Schottky and Frenkel pairs, nearly all in halides, and a like calculation of neutral oxygen vacancies was 0.8 eV off."}, "notes": ["Charges from +1 to −1 were calculated, in a supercell of 70 atoms whose images lie 10.4 Å apart. There, at one mean-value k-point, away from Γ, VASP relaxed four defect structures with PBEsol, and then, with r²SCAN+rVV10, the best at each charge that the defect held. A relaxation stops, often at its first step in the second functional, once it is predicted to gain under 4 meV more in the first or 8 meV in the second, and that gain is counted. One that runs out of steps may have up to 50 meV left. The size correction (after Kumagai and Oba) uses a static permittivity of 5 to 25 by axis.", "Only its likeliest places were calculated, so a lower one may have been missed. Only the nearest neighbours are listed, so longer bonds may be left out. In such a compound of V, HSE06's gap may be too wide as well as too narrow, and the levels' depths err with it. The edges' error also passes into the formation energies of charged states, and of those with a shallow or localised carrier.", "The remaining notes are on the crystal's structure and ground state.", "The gap in r²SCAN+rVV10 is typically 20 to 30% too narrow, by our tests."], "caution": "The crystal's structure or ground state is in some doubt; see the notes after the results.", "values": {"host_band_gap_eV": 3.14, "stable_charges": [1, 0], "further_charges_may_be_stable": true, "transition_levels": [{"charges": "+1/0", "above_valence_band_eV": 2.67, "below_conduction_band_eV": 0.47, "kind": "electron localised at the defect"}], "formation_energy_with_fermi_level_at_valence_band_top_eV": {"+1": -1.89, "0": 0.78}, "formation_energy_with_fermi_level_in_mid_gap_eV": -0.32, "growth_for_these_energies": {"chemical_potentials_from_elements_at_0_K_eV": {"Li": -3.76}, "in_equilibrium_with": ["solid V₃O₇ from the Materials Project", "solid LiV₃O₈ from the Materials Project"]}, "unpaired_electrons": {"+1": 0, "0": 1}, "capture_of_a_carrier": {"charge_before": 0, "captures": "hole", "zero_phonon_line_eV": 2.67, "relaxation_energy_eV": 0.37, "mean_phonon_energy_meV": 80, "huang_rhys_factor": 4.6, "classical_barrier_to_nonradiative_capture_eV": 3.62, "emission_peak_if_radiative_eV": 2.3, "emission_width_at_300_K_eV": 0.42}}, "structure": {"cell": {"a": 11.509, "b": 3.539, "c": 4.241, "beta": 90.38}, "sites": [["V", "4i", 0.1483, 0, 0.1091], ["O", "2a", 0, 0, 0], ["O", "4i", 0.1467, 0, 0.4811], ["O", "4i", 0.3186, 0, 0.9988]], "relaxed_in": "r²SCAN+rVV10", "starting_structure": "a calculated one from the Materials Project"}, "ground_state": {"method": "r²SCAN+rVV10", "program": "our DFT code", "energy_above_hull_meV_per_atom": 15, "magnetic_order": "none"}, "notes_on_the_results": {"notes": ["Aligned by the mean electrostatic potential, HSE06's valence-band top lies 0.67 eV below r²SCAN+rVV10's, and its conduction-band bottom 0.59 eV above r²SCAN+rVV10's, whose gap is 1.87 eV with the supercell's settings. Unless it is said below, a deep level stays put while those edges move, so its depth changes by that edge's shift.", "At the level (+1/0) the electron is localised on and around one V (one with 5 O neighbours). Its energy is taken from the orbital that it fills, in the distorted cell with that orbital empty, since r²SCAN would spread it out, and moves with the conduction-band bottom from r²SCAN to HSE06. It isn't known whether the defect can turn negative, since no starting structure put a second electron into the first one's distortion.", "At a charge of +1, it has 5 O at 2.00 to 2.29 Å. At a charge of 0 the defect has the localised electron. 42% of its orbital is on one V, with 37% in all on three more V, up to 5.1 Å away. The first V's 5 bonds to O, of 1.60 to 1.99 Å, change by between −0.01 and +0.04 Å.", "By these energies the crystal can't form from O₂ at 1000 K and 1 bar (−1.10 eV for O), so the growth that needs the least of that gas is taken, whether or not it is the best. From its element at 0 K, whatever else that would form, it costs 3.76 eV less.", "At a charge of 0 the defect can capture a hole from the valence-band top, which frees 2.67 eV. The atoms then move, by 1.2 amu^½ Å in mass-weighted distance, and give 0.37 eV to phonons, so the emission peaks at 2.30 eV. Of that relaxation, 0.23 eV is the correction for the cell's size, mostly for the ions' polarisation beyond it. The motion and its forces are only those within the cell. By the forces that set off that motion, the phonons' mean energy is 80 meV, and so the Huang–Rhys factor is 4.6. That makes the band 0.40 eV wide at half its height in the cold, and 0.42 eV at 300 K. The two states' parabolas cross 3.6 eV up, which is the classical barrier to capture without light. Any error in HSE06's gap passes into these energies. Stiff modes rule the phonons' mean energy, so the Huang–Rhys factor is a lower bound. The hole is taken from its band's edge, though by this method it first traps itself in this crystal, by 0.32 eV, which would lower the zero-phonon line by as much. In our tests in GaN, this method's emission peaks were 0.15 to 0.9 eV too low.", "Whether the perfect crystal traps an electron as deeply isn't known.", "With the Fermi level less than 1.89 eV above the valence-band top its energy is below zero, so it would form until it had pushed the Fermi level back.", "The remaining notes are on the crystal's structure and ground state.", "The crystal's relaxation began in space group P-1 with 14 atoms in the primitive cell, and ended within 0.03 Å of the higher symmetry of space group C2/m.", "The crystal lies 15 meV per atom above another structure of this formula, one from our own calculations in space group P4/n."]}, "run_times": {"this_property": ["Our DFT code, r²SCAN single point, 2 runs (7 atoms): 4 s (120 k-points) and 8 s (480 k-points) on 4 vCPUs (AMD EPYC).", "Our DFT code, r²SCAN single point with band energies, 3 runs (7 atoms): from 4 s (192 k-points, bands at 4 k-points) to 7 s (120 k-points, bands at 165 k-points) on 4 vCPUs, summing to 16 s.", "Our DFT code, HSE06 single point with band energies (7 atoms, 120 k-points, bands at 3 k-points): 30 s on 16 vCPUs (AMD EPYC).", "Our DFT code, r²SCAN DFPT Γ-point phonons, permittivity and Born charges with their ground state (7 atoms, 200 k-points, further k-points of its own for the field's response): 40 s on 4 vCPUs (Intel Xeon 6975P-C).", "pydefect, finite-size charge corrections, 12 runs: 2 to 3 s each on 4 vCPUs, summing to 29 s.", "Its runs, timed or not, include those on the perfect crystal, and any on an element, but not those behind its hull of competing phases."]}}